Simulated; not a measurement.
{"formula": "C2H5CuINS", "space_group": "P31c", "property": "band gap", "method": {"name": "HSE06, without phonons or spin–orbit coupling, but for the values that name the coupling", "program": "dft", "known_error": "In our tests on 80 compounds of Cu or Ag, HSE06 missed the measured gap by 0.35 eV on average, and was usually too narrow."}, "notes": ["The change that spin–orbit coupling makes to the gap is from HSE06 made self-consistent with it.", "The remaining notes are on the crystal's structure and ground state.", "r²SCAN binds monovalent Cu in halides too weakly against divalent Cu and the metal, by 0.3 to 0.5 eV for each Cu atom in our tests against measurement. So it makes the real CuCl, CuBr and CuI unstable, and halides with less Cu too stable."], "caution": "The crystal's structure or ground state is in some doubt; see the notes after the results.", "structure": {"cell": {"a": 11.667, "c": 7.95}, "sites": [["N", "6c", 0.0101, 0.2534, 0], ["H", "6c", 0.0737, 0.2379, 0.4873], ["H", "6c", 0.099, 0.2605, -0.0255], ["H", "6c", 0.1181, 0.5596, 0.9544], ["H", "6c", 0.1425, 0.5293, 0.1647], ["H", "6c", 0.2114, 0.4795, 0.9989], ["Cu", "6c", 0.1421, 0.6833, 0.546], ["C", "6c", 0.0025, 0.3598, 1.0303], ["C", "6c", 0.1271, 0.4896, 1.0368], ["S", "6c", 0.1467, 0.4953, 0.5647], ["I", "6c", -0.0133, 0.698, 0.7875]], "relaxed_in": "r²SCAN+rVV10", "starting_structure": "a measured one from the Crystallography Open Database"}, "values": {"band_gap_eV": 2.57, "gap_type": "direct", "valence_top_at": "Γ", "conduction_bottom_at": "Γ", "least_direct_gap_eV": 2.57, "band_gap_with_spin_orbit_eV": 2.47, "least_direct_gap_with_spin_orbit_eV": 2.47}, "ground_state": {"method": "r²SCAN+rVV10", "program": "dft", "energy_above_hull_meV_per_atom": 144, "band_gap_eV": 1.67, "band_gap_with_spin_orbit_eV": 1.6, "magnetic_order": "none"}, "notes_on_the_results": {"notes": ["The remaining notes are on the crystal's structure and ground state.", "The crystal's relaxation moved far from the starting structure."]}, "run_times": {"this_property": ["HSE06 single point with band energies (66 atoms, 12 k-points, bands at 2 k-points): 86 s on 32 vCPUs (AMD EPYC).", "HSE06 single point (66 atoms, 12 k-points): 48 s on 32 vCPUs (AMD EPYC).", "HSE06+SOC single point (66 atoms, 12 k-points): 5.4 min on 32 vCPUs (AMD EPYC).", "Together these used 4.1 vCPU-hours."]}}